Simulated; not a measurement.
{"series": "A free film of monoclinic (P2₁/c) ZrO2 with (010) faces, 6 layers of cations thick, at its crystal's own lattice, with n × (O replaced by 2 F) on each face of the cell", "what_changes": "the number n", "about": "These values are gathered from the members' own records, and the series may have further members that aren't given here. A pair of members is compared in the methods that have both. The methods disagree on it if two put it in opposite orders, each by more than any stated margin, and it's otherwise too close to tell if one is within that margin. Signs are counted likewise. A percentage is null where the mean size is within the margin. Agreement between methods doesn't show that they're right.", "quantities": [{"quantity": "the mean surface energy of its two faces, against free HF and H2O at 0 K, in J/m²", "methods_and_checks": ["Single points, in VASP unless another code is named, on r²SCAN+rVV10 structures that the learned potential PET-MAD searched, at 0 K with static nuclei. One-shot HSE06 is HSE06's energy and levels on r²SCAN+rVV10's orbitals, without self-consistency. It hasn't been checked against measurements. A search with twice the effort, from another seed, found a lower form, by over 0.02 J/m², in 3 of 34 films with an ending or moved ions that keep their phase. The largest gain was 0.09 J/m², or 8% of their mean surface energy. The records give the forms so found, but a film with no such start may have missed as much."], "members": [{"member": "n = 1", "r²SCAN+rVV10": 0.316, "r²SCAN": 0.133, "PBEsol": 0.196, "LDA": 0.258, "one-shot HSE06": 0.148, "HSE06": 0.145}, {"member": "n = 2", "r²SCAN+rVV10": -1.077, "r²SCAN": -1.211, "PBEsol": -1.025, "LDA": -1.141, "one-shot HSE06": -1.088, "HSE06": -1.094}], "agreement": {"margin": 0.02, "all methods": {"on_each_member's_sign": {"agree": 2, "disagree": 0}, "on_each_pair's_order": {"agree": 1, "disagree": 0}}, "r²SCAN against r²SCAN+rVV10": {"on_each_member's_sign": {"agree": 2, "disagree": 0}, "on_each_pair's_order": {"agree": 1, "disagree": 0}, "mean_difference": -0.159, "mean_absolute_difference_as_percent_of_the_mean_size": 22.8, "mean_absolute_difference_in_changes_between_members_as_percent_of_their_mean_size": 3.5}, "PBEsol against r²SCAN+rVV10": {"on_each_member's_sign": {"agree": 2, "disagree": 0}, "on_each_pair's_order": {"agree": 1, "disagree": 0}, "mean_difference": -0.034, "mean_absolute_difference_as_percent_of_the_mean_size": 12.3, "mean_absolute_difference_in_changes_between_members_as_percent_of_their_mean_size": 12.3}, "LDA against r²SCAN+rVV10": {"on_each_member's_sign": {"agree": 2, "disagree": 0}, "on_each_pair's_order": {"agree": 1, "disagree": 0}, "mean_difference": -0.061, "mean_absolute_difference_as_percent_of_the_mean_size": 8.8, "mean_absolute_difference_in_changes_between_members_as_percent_of_their_mean_size": 0.4}, "one-shot HSE06 against r²SCAN+rVV10": {"on_each_member's_sign": {"agree": 2, "disagree": 0}, "on_each_pair's_order": {"agree": 1, "disagree": 0}, "mean_difference": -0.0895, "mean_absolute_difference_as_percent_of_the_mean_size": 12.8, "mean_absolute_difference_in_changes_between_members_as_percent_of_their_mean_size": 11.3}, "HSE06 against r²SCAN+rVV10": {"on_each_member's_sign": {"agree": 2, "disagree": 0}, "on_each_pair's_order": {"agree": 1, "disagree": 0}, "mean_difference": -0.094, "mean_absolute_difference_as_percent_of_the_mean_size": 13.5, "mean_absolute_difference_in_changes_between_members_as_percent_of_their_mean_size": 11.1}}}, {"quantity": "the film's energy over the compound's usual crystal, against free HF and H2O at 0 K, in meV per cation", "methods_and_checks": ["Single points, in VASP unless another code is named, on r²SCAN+rVV10 structures that the learned potential PET-MAD searched, at 0 K with static nuclei. One-shot HSE06 is HSE06's energy and levels on r²SCAN+rVV10's orbitals, without self-consistency. It hasn't been checked against measurements. A search with twice the effort, from another seed, found a lower form, by over 0.02 J/m², in 3 of 34 films with an ending or moved ions that keep their phase. The largest gain was 0.09 J/m², or 8% of their mean surface energy. The records give the forms so found, but a film with no such start may have missed as much."], "members": [{"member": "n = 1", "r²SCAN+rVV10": 88.1, "r²SCAN": 37.1, "PBEsol": 54.7, "LDA": 72.0, "one-shot HSE06": 41.2, "HSE06": 40.4}, {"member": "n = 2", "r²SCAN+rVV10": -300.3, "r²SCAN": -337.6, "PBEsol": -285.7, "LDA": -318.1, "one-shot HSE06": -303.2, "HSE06": -305.1}], "agreement": {"margin": 3.0, "all methods": {"on_each_member's_sign": {"agree": 2, "disagree": 0}, "on_each_pair's_order": {"agree": 1, "disagree": 0}}, "r²SCAN against r²SCAN+rVV10": {"on_each_member's_sign": {"agree": 2, "disagree": 0}, "on_each_pair's_order": {"agree": 1, "disagree": 0}, "mean_difference": -44.2, "mean_absolute_difference_as_percent_of_the_mean_size": 22.7, "mean_absolute_difference_in_changes_between_members_as_percent_of_their_mean_size": 3.5}, "PBEsol against r²SCAN+rVV10": {"on_each_member's_sign": {"agree": 2, "disagree": 0}, "on_each_pair's_order": {"agree": 1, "disagree": 0}, "mean_difference": -9.4, "mean_absolute_difference_as_percent_of_the_mean_size": 12.4, "mean_absolute_difference_in_changes_between_members_as_percent_of_their_mean_size": 12.4}, "LDA against r²SCAN+rVV10": {"on_each_member's_sign": {"agree": 2, "disagree": 0}, "on_each_pair's_order": {"agree": 1, "disagree": 0}, "mean_difference": -17.0, "mean_absolute_difference_as_percent_of_the_mean_size": 8.7, "mean_absolute_difference_in_changes_between_members_as_percent_of_their_mean_size": 0.4}, "one-shot HSE06 against r²SCAN+rVV10": {"on_each_member's_sign": {"agree": 2, "disagree": 0}, "on_each_pair's_order": {"agree": 1, "disagree": 0}, "mean_difference": -24.9, "mean_absolute_difference_as_percent_of_the_mean_size": 12.8, "mean_absolute_difference_in_changes_between_members_as_percent_of_their_mean_size": 11.3}, "HSE06 against r²SCAN+rVV10": {"on_each_member's_sign": {"agree": 2, "disagree": 0}, "on_each_pair's_order": {"agree": 1, "disagree": 0}, "mean_difference": -26.3, "mean_absolute_difference_as_percent_of_the_mean_size": 13.5, "mean_absolute_difference_in_changes_between_members_as_percent_of_their_mean_size": 11.0}}}, {"quantity": "the film's gap, in eV", "methods_and_checks": ["Single points, in VASP unless another code is named, on r²SCAN+rVV10 structures that the learned potential PET-MAD searched, at 0 K with static nuclei. One-shot HSE06 is HSE06's energy and levels on r²SCAN+rVV10's orbitals, without self-consistency. The crystals' ionisation energies in HSE06, one-shot or self-consistent, against 9 from photoemission on oxides and GaN: 7% off on average (our mark is 10%), and 3 are too large in size; the changes between them are 71% off (mark 50%), and 24 of 27 go the right way. This missed our marks. A search with twice the effort, from another seed, found a lower form, by over 0.02 J/m², in 3 of 34 films with an ending or moved ions that keep their phase. The largest gain was 0.09 J/m², or 8% of their mean surface energy. The records give the forms so found, but a film with no such start may have missed as much. One-shot gaps are wider than self-consistent ones by 10% in TiO2, 32% in CeO2, and within 5% of them in our other compounds that had both."], "members": [{"member": "n = 1", "r²SCAN+rVV10": 4.39, "one-shot HSE06": 5.57, "HSE06": 5.48}, {"member": "n = 2", "r²SCAN+rVV10": 4.32, "one-shot HSE06": 5.49, "HSE06": 5.4}], "agreement": {"margin": 0.05, "all methods": {"on_each_member's_sign": {"agree": 2, "disagree": 0}, "on_each_pair's_order": {"agree": 1, "disagree": 0}}, "one-shot HSE06 against r²SCAN+rVV10": {"on_each_member's_sign": {"agree": 2, "disagree": 0}, "on_each_pair's_order": {"agree": 1, "disagree": 0}, "mean_difference": 1.18, "mean_absolute_difference_as_percent_of_the_mean_size": 27.0, "mean_absolute_difference_in_changes_between_members_as_percent_of_their_mean_size": 14.3}, "HSE06 against r²SCAN+rVV10": {"on_each_member's_sign": {"agree": 2, "disagree": 0}, "on_each_pair's_order": {"agree": 1, "disagree": 0}, "mean_difference": 1.09, "mean_absolute_difference_as_percent_of_the_mean_size": 24.9, "mean_absolute_difference_in_changes_between_members_as_percent_of_their_mean_size": 14.3}}}, {"quantity": "the crystal's ionisation energy through the film's faces, as their mean, in eV", "methods_and_checks": ["Single points, in VASP unless another code is named, on r²SCAN+rVV10 structures that the learned potential PET-MAD searched, at 0 K with static nuclei. One-shot HSE06 is HSE06's energy and levels on r²SCAN+rVV10's orbitals, without self-consistency. The crystals' ionisation energies in HSE06, one-shot or self-consistent, against 9 from photoemission on oxides and GaN: 7% off on average (our mark is 10%), and 3 are too large in size; the changes between them are 71% off (mark 50%), and 24 of 27 go the right way. This missed our marks. A search with twice the effort, from another seed, found a lower form, by over 0.02 J/m², in 3 of 34 films with an ending or moved ions that keep their phase. The largest gain was 0.09 J/m², or 8% of their mean surface energy. The records give the forms so found, but a film with no such start may have missed as much. One-shot gaps are wider than self-consistent ones by 10% in TiO2, 32% in CeO2, and within 5% of them in our other compounds that had both."], "members": [{"member": "n = 1", "r²SCAN+rVV10": 8.25, "one-shot HSE06": 8.98, "HSE06": 9.02}, {"member": "n = 2", "r²SCAN+rVV10": 9.04, "one-shot HSE06": 9.77, "HSE06": 9.87}], "agreement": {"margin": 0.05, "all methods": {"on_each_member's_sign": {"agree": 2, "disagree": 0}, "on_each_pair's_order": {"agree": 1, "disagree": 0}}, "one-shot HSE06 against r²SCAN+rVV10": {"on_each_member's_sign": {"agree": 2, "disagree": 0}, "on_each_pair's_order": {"agree": 1, "disagree": 0}, "mean_difference": 0.73, "mean_absolute_difference_as_percent_of_the_mean_size": 8.4, "mean_absolute_difference_in_changes_between_members_as_percent_of_their_mean_size": 0.0}, "HSE06 against r²SCAN+rVV10": {"on_each_member's_sign": {"agree": 2, "disagree": 0}, "on_each_pair's_order": {"agree": 1, "disagree": 0}, "mean_difference": 0.8, "mean_absolute_difference_as_percent_of_the_mean_size": 9.3, "mean_absolute_difference_in_changes_between_members_as_percent_of_their_mean_size": 7.6}}}, {"quantity": "the energy of the change from the bare film, against free HF and H2O at 0 K, in eV for each (O replaced by 2 F)", "methods_and_checks": ["Single points, in VASP unless another code is named, on r²SCAN+rVV10 structures that the learned potential PET-MAD searched, at 0 K with static nuclei. One-shot HSE06 is HSE06's energy and levels on r²SCAN+rVV10's orbitals, without self-consistency. It hasn't been checked against measurements. A search with twice the effort, from another seed, found a lower form, by over 0.02 J/m², in 3 of 34 films with an ending or moved ions that keep their phase. The largest gain was 0.09 J/m², or 8% of their mean surface energy. The records give the forms so found, but a film with no such start may have missed as much."], "members": [{"member": "n = 1", "r²SCAN+rVV10": -2.151, "r²SCAN": -2.099, "PBEsol": -1.898, "LDA": -2.211, "one-shot HSE06": -1.919, "HSE06": -1.926}, {"member": "n = 2", "r²SCAN+rVV10": -2.241, "r²SCAN": -2.173, "PBEsol": -1.97, "LDA": -2.276, "one-shot HSE06": -1.993, "HSE06": -1.999}], "agreement": {"margin": 0.03, "all methods": {"on_each_member's_sign": {"agree": 2, "disagree": 0}, "on_each_pair's_order": {"agree": 1, "disagree": 0}}, "r²SCAN against r²SCAN+rVV10": {"on_each_member's_sign": {"agree": 2, "disagree": 0}, "on_each_pair's_order": {"agree": 1, "disagree": 0}, "mean_difference": 0.06, "mean_absolute_difference_as_percent_of_the_mean_size": 2.7, "mean_absolute_difference_in_changes_between_members_as_percent_of_their_mean_size": 17.8}, "PBEsol against r²SCAN+rVV10": {"on_each_member's_sign": {"agree": 2, "disagree": 0}, "on_each_pair's_order": {"agree": 1, "disagree": 0}, "mean_difference": 0.262, "mean_absolute_difference_as_percent_of_the_mean_size": 11.9, "mean_absolute_difference_in_changes_between_members_as_percent_of_their_mean_size": 20.0}, "LDA against r²SCAN+rVV10": {"on_each_member's_sign": {"agree": 2, "disagree": 0}, "on_each_pair's_order": {"agree": 1, "disagree": 0}, "mean_difference": -0.0475, "mean_absolute_difference_as_percent_of_the_mean_size": 2.2, "mean_absolute_difference_in_changes_between_members_as_percent_of_their_mean_size": 27.8}, "one-shot HSE06 against r²SCAN+rVV10": {"on_each_member's_sign": {"agree": 2, "disagree": 0}, "on_each_pair's_order": {"agree": 1, "disagree": 0}, "mean_difference": 0.24, "mean_absolute_difference_as_percent_of_the_mean_size": 10.9, "mean_absolute_difference_in_changes_between_members_as_percent_of_their_mean_size": 17.8}, "HSE06 against r²SCAN+rVV10": {"on_each_member's_sign": {"agree": 2, "disagree": 0}, "on_each_pair's_order": {"agree": 1, "disagree": 0}, "mean_difference": 0.233, "mean_absolute_difference_as_percent_of_the_mean_size": 10.6, "mean_absolute_difference_in_changes_between_members_as_percent_of_their_mean_size": 18.9}}}, {"quantity": "the mean surface stress, in N/m", "methods_and_checks": ["Single points, in VASP unless another code is named, on r²SCAN+rVV10 structures that the learned potential PET-MAD searched, at 0 K with static nuclei. One-shot HSE06 is HSE06's energy and levels on r²SCAN+rVV10's orbitals, without self-consistency. It hasn't been checked against measurements. A search with twice the effort, from another seed, found a lower form, by over 0.02 J/m², in 3 of 34 films with an ending or moved ions that keep their phase. The largest gain was 0.09 J/m², or 8% of their mean surface energy. The records give the forms so found, but a film with no such start may have missed as much."], "members": [{"member": "n = 1", "r²SCAN+rVV10": 0.98}, {"member": "n = 2", "r²SCAN+rVV10": -0.34}]}]}